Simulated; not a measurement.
{"material": "amorphous SiO₂/largely crystalline HfO₂ with an oxide layer of W", "family": "dipole layers between amorphous silica and largely crystalline hafnia", "design": {"dopant": "W", "codopant": null, "share": 50}, "added_cations_1e14_per_cm2": {"W": 7.26}, "method": "Learned potentials made this structure. NEP89 quenched the two films, and PET-MAD relaxed them, and then, with every mass set to 25 u, melted the middle of the stack at 5000 K, held it at 3200 K for 4.5 ps, cooled it to 1400 K in 9 ps and then to 100 K, and relaxed it. r²SCAN at 500 eV (PAW, Γ point, dipole correction) then relaxed it for up to 12 steps, towards 0.12 eV/Å. Atoms tagged 0 stayed where the potentials put them, and those tagged 2 moved as one body. The undoped stacks' and crystalline oxides' values were calculated beforehand in the DFT code, with the same PAW files. A threshold shift is the vacuum step of a blank, which is the same stack with a layer of HfO₂, less this stack's.", "check_against_measurements": "This method missed its check: for six elements, differences between mean shifts were 0.32 V off, where 0.25 was allowed and predicting no change gives 0.44. That supports a large change's direction, and not its size. The other quantities are unchecked. No measured shift was compared for W.", "limits": "There is no silicon channel, gate metal or fixed charge, and the layer was put at the interface by hand. The potentials have no explicit long-range electrostatics. PET-MAD's energies favour large dipoles more than r²SCAN's do, so it probably exaggerates differences between layers. The slab's free faces can set its gap. The melt's height is fixed by an assumed volume for each oxide, which the added thickness mostly repeats.", "note": "This is one small glass. Its step scatters from glass to glass by 0.6 to 1.2 V, depending on the layer, so only the mean of many is a prediction. A state's shares are as the DFT code divides it among the atoms, and another division would give other shares.", "zero_of_the_shifts": "The blank only adds HfO₂ to HfO₂, which should shift nothing, yet its vacuum step lies 0.26 ± 0.05 V from that of the stack with no layer, for an unknown cause. So the zero of these shifts is unsure by about that much, and those from the blank were mostly more negative than the measured ones. This layer's mean shift is negative from the blank and positive from the stack with no layer, so the calculation doesn't show which way it moves a threshold.", "threshold_shift_of_all_cells_V": {"mean": -0.239, "standard_error": 0.08, "cells": 127, "mean_from_the_stack_with_no_layer": 0.022}, "r2SCAN": {"vacuum_step_hafnia_less_silica_eV": -1.065, "slab_gap_eV": 2.687, "highest_filled_state_shares": {"O": 0.95, "Si": 0.0, "Hf": 0.05, "W": 0.0}, "lowest_empty_state_shares": {"O": 0.4, "Si": 0.02, "Hf": 0.03, "W": 0.55}, "threshold_shift_V": -0.105, "largest_force_left_eV_per_angstrom": 0.341, "dopants": {"W": {"effective_coordination_number": 4.62, "oxygen_bond_angstrom": 1.842, "share_of_its_oxygens_on_Si": 0.22, "share_of_its_oxygens_on_Hf": 0.53}}, "Si_O_Si_bridges": 43, "oxygens_on_one_Si": 10, "O_O_bonds": 0}, "structure_from_the_learned_potentials": {"cell_angstrom": [10.5, 10.5, 31.0], "elements": "O O O O O Si Si O O O O O O O Si O O Si O O O Si Si Si Si O O Si O O O Si O Si O O O O O O O Si O O O Si O Si O O Si Si O O Si O Si O O Si Si O O O Si O Si O O Si O Si Hf Hf Hf Hf Hf O O O O Hf O O Hf O Hf Hf Hf O O O O Hf O Hf O O O O O O O O O O O O O O O Hf Hf O Hf O Hf O O O Hf O Hf O O O O Hf O Hf O Hf Hf Hf O O O O O O O O O Hf W W O O O O W O W O O O O O O O O W O O O W W O O O O O W O O O", "tags": "11101111001111100001111010001011000001101101100001000001001011000110000121212121212221212211122211122221221121121221221211112211111121221221221111111111111111111111111111111111", "positions_angstrom": [[0.986, 8.941, 19.527], [2.428, 7.749, 10.677], [2.119, 4.546, 10.182], [6.349, 4.383, 5.893], [7.07, 8.92, 9.489], [3.336, 7.725, 12.033], [1.537, 3.697, 11.436], [4.883, 7.681, 11.554], [3.03, 7.819, 6.245], [0.044, 4.913, 8.624], [10.261, 0.279, 10.102], [5.763, 5.206, 11.648], [8.413, 9.827, 11.74], [2.631, 5.739, 15.607], [9.7, 0.326, 16.139], [4.617, 9.996, 6.414], [5.6, 1.878, 5.899], [1.66, 4.864, 8.68], [2.139, 3.711, 7.648], [3.054, 6.473, 12.987], [7.492, 7.336, 11.538], [6.268, 3.688, 11.787], [2.47, 8.917, 9.549], [7.954, 4.515, 6.158], [6.071, 6.676, 11.067], [3.749, 8.804, 8.594], [10.024, 2.492, 7.579], [2.183, 3.877, 6.027], [6.072, 2.844, 10.403], [4.959, 3.397, 7.973], [0.521, 9.946, 12.442], [9.191, 3.12, 11.519], [3.728, 3.622, 5.597], [8.817, 10.15, 6.294], [9.662, 0.844, 5.562], [1.021, 2.878, 5.431], [1.15, 9.013, 8.592], [3.854, 1.158, 12.278], [6.213, 6.518, 9.442], [2.187, 6.271, 8.085], [7.839, 3.706, 12.159], [2.972, 1.223, 10.91], [5.723, 0.973, 8.372], [9.527, 8.321, 9.956], [2.608, 10.267, 10.412], [6.803, 7.678, 8.444], [1.872, 5.429, 5.618], [10.202, 9.527, 9.076], [5.679, 7.827, 7.275], [1.643, 2.102, 11.187], [5.149, 3.364, 6.345], [10.038, 2.383, 5.951], [9.385, 9.998, 7.795], [8.171, 4.303, 7.773], [5.798, 0.552, 6.79], [3.748, 1.994, 9.753], [9.48, 3.697, 8.521], [8.848, 3.365, 5.411], [9.455, 1.672, 12.181], [4.233, 8.568, 7.08], [8.112, 8.594, 10.731], [9.025, 3.052, 9.913], [7.244, 10.468, 6.41], [8.555, 5.945, 5.641], [9.135, 7.288, 6.36], [10.489, 0.168, 14.729], [5.193, 2.309, 9.139], [8.223, 7.359, 7.719], [0.26, 7.228, 6.538], [1.817, 6.752, 6.573], [8.934, 8.699, 5.559], [9.798, 0.194, 11.659], [0.899, 1.412, 25.153], [4.896, 5.118, 21.426], [3.493, 3.163, 24.068], [10.206, 8.365, 21.407], [8.742, 6.663, 24.044], [8.467, 5.212, 16.121], [2.377, 4.911, 23.772], [3.612, 1.178, 20.084], [7.622, 4.914, 23.76], [10.363, 5.134, 21.463], [4.864, 3.167, 25.541], [7.306, 10.157, 25.578], [6.158, 1.411, 25.164], [2.902, 9.48, 17.568], [3.494, 6.664, 24.065], [0.069, 2.454, 18.568], [8.74, 10.162, 24.043], [2.05, 3.16, 25.589], [9.115, 1.528, 19.729], [8.609, 8.487, 19.995], [10.489, 4.061, 11.755], [6.159, 4.912, 25.161], [10.108, 3.162, 25.519], [0.903, 4.91, 25.154], [8.986, 10.051, 21.949], [0.907, 6.764, 21.376], [8.891, 3.56, 21.829], [4.903, 1.419, 23.582], [4.904, 8.413, 23.581], [7.307, 6.663, 25.575], [2.049, 6.663, 25.581], [4.022, 3.127, 21.839], [7.623, 8.412, 23.757], [10.15, 1.416, 23.563], [3.561, 8.916, 19.868], [6.578, 4.753, 20.3], [10.151, 8.416, 23.565], [6.209, 6.825, 21.645], [2.656, 0.687, 14.457], [6.16, 8.41, 25.159], [7.522, 6.76, 20.119], [7.307, 3.164, 25.577], [0.902, 8.414, 25.152], [3.705, 6.683, 21.928], [3.492, 10.166, 24.064], [4.863, 10.166, 25.536], [2.271, 2.794, 18.083], [2.048, 10.163, 25.585], [2.784, 3.12, 19.985], [0.907, 3.707, 20.366], [5.005, 1.18, 21.531], [5.27, 9.496, 16.951], [10.109, 6.664, 25.519], [4.863, 6.664, 25.541], [3.792, 4.744, 19.811], [4.851, 8.326, 21.417], [10.288, 1.645, 16.839], [2.207, 3.95, 16.427], [9.216, 5.506, 19.725], [7.927, 3.274, 20.175], [8.74, 3.163, 24.045], [7.937, 10.472, 20.347], [2.375, 1.415, 23.769], [10.151, 4.911, 23.567], [0.416, 4.338, 17.479], [2.378, 8.416, 23.771], [4.901, 4.917, 23.582], [1.191, 9.893, 21.808], [10.107, 10.168, 25.518], [7.622, 1.412, 23.766], [6.158, 9.95, 21.281], [1.145, 8.434, 17.479], [1.817, 5.432, 13.967], [2.163, 10.191, 20.373], [0.411, 6.356, 13.731], [1.078, 3.899, 14.866], [5.573, 7.789, 19.404], [8.766, 3.561, 18.328], [4.194, 8.184, 18.075], [7.56, 6.302, 18.045], [4.32, 1.861, 13.982], [2.881, 8.988, 12.976], [10.091, 9.58, 17.076], [6.563, 6.518, 14.672], [1.524, 8.635, 15.336], [2.8, 7.065, 18.045], [3.66, 10.108, 21.958], [10.37, 6.826, 17.555], [5.441, 0.851, 14.829], [1.558, 9.852, 14.032], [2.413, 4.065, 12.721], [5.835, 1.822, 17.421], [8.078, 0.44, 15.862], [9.321, 5.366, 17.695], [6.49, 0.334, 16.899], [7.32, 10.3, 18.369], [5.724, 4.392, 16.253], [1.215, 1.053, 19.656], [3.622, 2.94, 15.219], [5.136, 6.999, 16.968], [6.524, 5.905, 16.275], [5.454, 3.022, 13.059], [8.887, 6.69, 21.892], [6.656, 1.807, 20.599]]}, "structure_after_r2SCAN": {"cell_angstrom": [10.5, 10.5, 31.0], "elements": "O O O O O Si Si O O O O O O O Si O O Si O O O Si Si Si Si O O Si O O O Si O Si O O O O O O O Si O O O Si O Si O O Si Si O O Si O Si O O Si Si O O O Si O Si O O Si O Si Hf Hf Hf Hf Hf O O O O Hf O O Hf O Hf Hf Hf O O O O Hf O Hf O O O O O O O O O O O O O O O Hf Hf O Hf O Hf O O O Hf O Hf O O O O Hf O Hf O Hf Hf Hf O O O O O O O O O Hf W W O O O O W O W O O O O O O O O W O O O W W O O O O O W O O O", "tags": "11101111001111100001111010001011000001101101100001000001001011000110000121212121212221212211122211122221221121121221221211112211111121221221221111111111111111111111111111111111", "positions_angstrom": [[1.276, 9.511, 19.545], [2.428, 7.751, 10.684], [2.134, 4.521, 10.166], [6.349, 4.383, 5.893], [7.063, 8.926, 9.48], [3.34, 7.742, 12.042], [1.574, 3.693, 11.443], [4.886, 7.722, 11.542], [3.03, 7.819, 6.245], [0.044, 4.913, 8.624], [10.286, 0.261, 10.125], [5.768, 5.238, 11.642], [8.398, 9.845, 11.721], [2.564, 5.611, 15.624], [10.055, 0.878, 16.208], [4.617, 9.996, 6.414], [5.6, 1.878, 5.899], [1.66, 4.864, 8.68], [2.139, 3.711, 7.648], [3.124, 6.493, 13.016], [7.488, 7.348, 11.527], [6.297, 3.728, 11.757], [2.473, 8.924, 9.556], [7.954, 4.515, 6.158], [6.061, 6.705, 11.057], [3.749, 8.804, 8.594], [10.024, 2.492, 7.579], [2.183, 3.877, 6.027], [6.095, 2.871, 10.382], [4.959, 3.397, 7.973], [0.454, 9.971, 12.551], [9.215, 3.141, 11.518], [3.728, 3.622, 5.597], [8.817, 10.15, 6.294], [9.662, 0.844, 5.562], [1.021, 2.878, 5.431], [1.15, 9.013, 8.592], [3.94, 1.163, 12.275], [6.206, 6.525, 9.437], [2.187, 6.271, 8.085], [7.867, 3.764, 12.131], [3.02, 1.22, 10.933], [5.723, 0.973, 8.372], [9.519, 8.324, 9.952], [2.627, 10.269, 10.428], [6.803, 7.678, 8.444], [1.872, 5.429, 5.618], [10.202, 9.527, 9.076], [5.679, 7.827, 7.275], [1.689, 2.09, 11.245], [5.149, 3.364, 6.345], [10.038, 2.383, 5.951], [9.385, 9.998, 7.795], [8.171, 4.303, 7.773], [5.798, 0.552, 6.79], [3.761, 1.997, 9.757], [9.48, 3.697, 8.521], [8.848, 3.365, 5.411], [9.444, 1.688, 12.176], [4.233, 8.568, 7.08], [8.107, 8.607, 10.722], [9.051, 3.047, 9.914], [7.244, 10.468, 6.41], [8.555, 5.945, 5.641], [9.135, 7.288, 6.36], [10.777, 0.587, 14.789], [5.2, 2.314, 9.14], [8.223, 7.359, 7.719], [0.26, 7.228, 6.538], [1.817, 6.752, 6.573], [8.934, 8.699, 5.559], [9.787, 0.204, 11.673], [1.071, 1.96, 25.251], [5.057, 5.671, 21.535], [3.666, 3.71, 24.166], [10.352, 8.89, 21.525], [8.914, 7.21, 24.143], [8.76, 5.826, 16.167], [2.55, 5.458, 23.871], [3.795, 1.742, 20.177], [7.794, 5.46, 23.858], [10.516, 5.667, 21.556], [5.037, 3.714, 25.64], [7.479, 10.704, 25.676], [6.331, 1.958, 25.262], [3.173, 9.781, 17.375], [3.667, 7.211, 24.164], [0.232, 2.947, 18.753], [8.912, 10.709, 24.142], [2.223, 3.707, 25.687], [9.287, 2.056, 19.862], [8.78, 9.006, 20.09], [10.526, 4.059, 11.755], [6.331, 5.459, 25.26], [10.281, 3.709, 25.618], [1.076, 5.457, 25.253], [9.156, 10.588, 22.04], [1.052, 7.296, 21.414], [9.064, 4.086, 21.934], [5.076, 1.966, 23.681], [5.076, 8.96, 23.679], [7.48, 7.21, 25.674], [2.222, 7.21, 25.68], [4.166, 3.681, 21.946], [7.796, 8.959, 23.855], [10.323, 1.963, 23.661], [3.807, 9.554, 19.857], [6.746, 5.286, 20.448], [10.324, 8.964, 23.663], [6.389, 7.387, 21.752], [2.88, 0.663, 14.478], [6.333, 8.957, 25.258], [7.664, 7.275, 20.198], [7.479, 3.711, 25.676], [1.075, 8.961, 25.251], [3.871, 7.247, 22.01], [3.664, 10.713, 24.163], [5.035, 10.713, 25.635], [2.419, 3.264, 18.194], [2.221, 10.71, 25.684], [2.959, 3.679, 20.054], [1.042, 4.248, 20.386], [5.171, 1.743, 21.63], [5.648, 9.863, 17.07], [10.282, 7.211, 25.617], [5.035, 7.211, 25.639], [3.991, 5.275, 19.913], [5.024, 8.869, 21.482], [10.792, 2.196, 16.866], [2.023, 3.79, 16.288], [9.334, 5.948, 19.831], [8.096, 3.82, 20.281], [8.912, 3.71, 24.143], [8.082, 10.997, 20.457], [2.548, 1.962, 23.868], [10.324, 5.458, 23.665], [0.531, 4.766, 17.489], [2.55, 8.963, 23.87], [5.074, 5.464, 23.68], [1.392, 10.348, 21.904], [10.279, 10.715, 25.617], [7.795, 1.959, 23.865], [6.316, 10.501, 21.376], [1.357, 8.861, 17.565], [1.812, 5.471, 13.939], [2.368, 10.723, 20.483], [0.482, 6.503, 13.687], [0.927, 3.947, 14.664], [5.758, 8.241, 19.5], [8.908, 4.026, 18.395], [4.394, 8.569, 18.119], [7.712, 6.72, 18.124], [4.421, 1.893, 13.985], [2.87, 9.009, 12.973], [10.415, 10.166, 17.204], [7.06, 7.651, 14.96], [1.5, 8.797, 15.382], [2.971, 7.513, 18.283], [3.831, 10.652, 22.043], [10.551, 7.306, 17.803], [5.652, 1.002, 14.827], [1.626, 9.955, 14.046], [2.468, 4.12, 12.689], [5.965, 2.22, 17.3], [8.433, 1.036, 15.996], [9.52, 5.825, 17.79], [6.769, 0.768, 16.924], [7.578, 10.917, 18.46], [6.138, 5.125, 15.629], [1.378, 1.602, 19.859], [3.661, 2.98, 15.187], [5.266, 7.339, 17.05], [6.835, 6.558, 16.248], [5.487, 3.072, 13.024], [9.059, 7.217, 21.986], [6.825, 2.361, 20.717]]}, "run_times": ["melt and quench of 2 cells with the learned potential PET-MAD, 64 runs (176 atoms): 2,266 to 5,828 s each on 4 vCPUs (AMD EPYC, Intel Xeon).", "r²SCAN relaxation, 126 runs (176 atoms): 113 to 816 s each on 16 vCPUs (AMD EPYC, Intel Xeon).", "HSE06 single point, 4 runs (176 atoms): 574 to 992 s each on 16 vCPUs (AMD EPYC, Intel Xeon).", "r²SCAN relaxation (176 atoms): 554 s on 16 vCPUs (AMD EPYC)."]}